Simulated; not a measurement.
{"reaction": "AsMe2(SMe) → AsMe2 + SMe", "what": "Loss of SMe from (methanethiolato)dimethylarsine as a radical, in the gas", "ligands": {"Me": "methyl", "SMe": "methanethiolato"}, "about": "Each species is calculated as one uncharged molecule in vacuum, in its lowest form found, whatever its form in a real solid, liquid or vapour. Molecules are chosen to fill series, and some have never been made.", "series": ["Loss of SMe from MMe2(SMe) as a radical, in the gas", "Loss of X from AsMe2X as a radical, in the gas", "Loss of SMe from As(SMe)Z2 as a radical, in the gas"], "method": {"program": "The DFT code, in Gaussian basis sets, with all electrons and scalar relativity (X2C).", "structures": "Shapes, conformers and spins were searched with the learned potential OrbMol-v2. The lowest few of each spin were then relaxed in PBE0-D3(BJ), which also gave the harmonic vibrations. That used x2c-TZVPPall on C and H, and the energies' basis on other atoms.", "energies": "Single points on those structures, each with a search for lower electronic states, in x2c-TZVPPall (quadruple zeta from K on) with added diffuse functions, and with no counterpoise correction. Open shells are unrestricted, and so is a singlet where that lowers it. Each species has the spin that is lowest in ωB97M-V, which is the main method. ωB97M(2) is a double hybrid.", "CCSD(T)": "On restricted Hartree–Fock orbitals, in x2c-TZVPPall, plus MP2's change on going to x2c-QZVPPall with added diffuse functions. Hf to Hg instead have cc-pwCVTZ-PP and cc-pwCVQZ-PP, with core potentials. The valence is correlated, with any shells just under it, and the rest is frozen. It isn't extrapolated to a complete basis.", "thermal_terms": "An ideal gas at 1 bar, of rigid rotors with PBE0-D3(BJ)'s unscaled harmonic vibrations. The entropy of modes under about 100 cm⁻¹ is damped by Grimme's formula. Only one conformer counts, so entropies and free energies of floppy molecules are rough. All the methods share these terms, and the spin–orbit shift.", "charges_and_bond_orders": "Intrinsic charges and spin populations come from the DFT code's own form of intrinsic atomic orbitals, and bond orders are Wiberg–Mayer indices in similar orbitals.", "spin_orbit_coupling": "Only degenerate radicals' first-order lowering is counted, from their PBE0 orbitals, or for a free atom from the DFT code's built-in PBE atom."}, "check_against_measurements": "This reaction counts as unchecked, as the check had too few cases like it. On 36 measured main-group bond enthalpies (nearly all to H, halogens or alkyls, and none of them to Ga or In), ωB97M-V is off by a mean of 10 kJ/mol (3.1%), and passes the marks that were set beforehand.", "check_of_the_search": "Of 139 random reactions that were searched again, with 2.5 times the effort and other random starts, 0 of 263 species and 2 of 32 saddles came out over 4 kJ/mol lower. The largest fall in a barrier was 41 kJ/mol (13%). The reaction enthalpies moved by a mean of 0.1 kJ/mol (0.04%). That leaves out 1 whose repeat hadn't ended.", "products_less_reactants": {"enthalpy_at_298_K_kJ_per_mol": {"ωB97M-V": 250.8, "PBE0-D3(BJ)": 252.1, "r²SCAN-D4": 244.8, "ωB97M(2)": 258.9, "CCSD(T)": 252.3}, "agreement": "The 5 values agree on its sign. They span 14 kJ/mol, or 6% of ωB97M-V's.", "its_parts_kJ_per_mol": {"ωB97M-V electronic energy": 264.1, "spin–orbit shift": -2.2, "PBE0-D3(BJ) zero-point energy": -12.8, "heating to 298 K": 1.7}, "PBE0-D3(BJ)_entropy_at_298_K_J_per_mol_K": 155, "ωB97M-V_Gibbs_energy_at_1_bar_kJ_per_mol": {"298 K": 204, "500 K": 172, "700 K": 140}, "D3(BJ)_dispersion's_part_of_PBE0's_value_kJ_per_mol": 11.8}, "the_broken_bond_in_PBE0-D3(BJ)": {"ligand": "SMe", "distances_Å": {"As–S": 2.239}, "bond_order": 0.96, "relaxed_force_constant_N_per_m": 202, "ligand's_intrinsic_charge_e": -0.17, "ligand's_Bader_charge_e": -0.34, "electronic_energy_to_part_the_unrelaxed_fragments_kJ_per_mol": 267, "their_relaxation_afterwards_kJ_per_mol": {"the rest": -1, "the ligand": -1}}, "ceilings_on_the_rate": {"method": "A rough ceiling, as no path was searched: the equilibrium constant, times the rate at which the two products would rejoin if every collision of hard spheres 5 Å across did so, and at most kT/h. A barrier to rejoining, a change of spin or the need to line up makes the real rate lower, perhaps by powers of ten. It's the forward rate alone, in the high-pressure limit, so a small molecule at a reactor's pressure can be far slower, and a surface far faster. The rates aren't checked against measurements, and an error of 10 kJ/mol changes one 8-fold at 300 °C. The methods share their entropies, whose error can be tenfold too, and isn't in the spread.", "200 °C": {"log10_of_the_rate_per_s": {"ωB97M-V": -9.6, "PBE0-D3(BJ)": -9.8, "r²SCAN-D4": -9.0, "ωB97M(2)": -10.5, "CCSD(T)": -9.8}, "spread_across_methods_in_powers_of_ten": 1.6, "in_ωB97M-V": {"set_by": "the products' parting", "ΔH_kJ_per_mol": 250, "log10_of_the_prefactor_of_exp(−ΔH/RT)_per_s": 17.9}}, "300 °C": {"log10_of_the_rate_per_s": {"ωB97M-V": -4.8, "PBE0-D3(BJ)": -4.9, "r²SCAN-D4": -4.3, "ωB97M(2)": -5.6, "CCSD(T)": -5.0}, "spread_across_methods_in_powers_of_ten": 1.3, "in_ωB97M-V": {"set_by": "the products' parting", "ΔH_kJ_per_mol": 249, "log10_of_the_prefactor_of_exp(−ΔH/RT)_per_s": 17.9}}, "400 °C": {"log10_of_the_rate_per_s": {"ωB97M-V": -1.4, "PBE0-D3(BJ)": -1.5, "r²SCAN-D4": -1.0, "ωB97M(2)": -2.1, "CCSD(T)": -1.6}, "spread_across_methods_in_powers_of_ten": 1.1, "in_ωB97M-V": {"set_by": "the products' parting", "ΔH_kJ_per_mol": 248, "log10_of_the_prefactor_of_exp(−ΔH/RT)_per_s": 17.8}}}, "species": [{"species": "AsMe2(SMe)", "name": "(methanethiolato)dimethylarsine", "formula": "C3H9AsS", "spin": "singlet", "starts_relaxed": {"by the learned potential": 24, "by DFT, until clearly higher": 2}, "in_PBE0-D3(BJ)": {"bonds_to_the_centre": [{"ligand": "Me", "count": 2, "distances_Å": {"As–C": 1.964}, "bond_order": 0.97, "relaxed_force_constant_N_per_m": 240, "ligand's_intrinsic_charge_e": -0.17}, {"ligand": "SMe", "count": 1, "distances_Å": {"As–S": 2.239}, "bond_order": 0.96, "relaxed_force_constant_N_per_m": 202, "ligand's_intrinsic_charge_e": -0.17}], "angles_degrees": {"C–As–C": [97], "C–As–S": [96, 99]}, "centre's_charge_e": {"intrinsic": 0.52, "Bader": 0.89}, "dipole_moment_D": 1.02, "highest_filled_level_eV": -6.42, "orbital_gap_eV": 6.02, "zero_point_energy_kJ_per_mol": 296.8, "entropy_at_298_K_J_per_mol_K": 398, "strongest_harmonic_infrared_bands_[cm⁻¹,km/mol]": [[394, 21], [914, 21], [1461, 28], [3057, 51], [3151, 18]], "atoms_Å": "As 0.000 0.000 0.000; C -0.931 0.414 1.678; H -1.962 0.710 1.486; H -0.401 1.226 2.180; H -0.919 -0.467 2.318; C -0.532 1.625 -0.957; H -1.612 1.769 -0.920; H -0.038 2.477 -0.487; H -0.209 1.548 -1.994; C -0.607 -2.899 -0.956; S -1.529 -1.342 -0.934; H 0.327 -2.793 -1.505; H -1.239 -3.625 -1.469; H -0.407 -3.259 0.052"}}, {"species": "AsMe2", "name": "dimethylarsenic", "formula": "C2H6As", "spin": "doublet", "⟨S²⟩_in_ωB97M-V": 0.753, "starts_relaxed": {"by the learned potential": 16, "by DFT, until clearly higher": 1}, "in_PBE0-D3(BJ)": {"bonds_to_the_centre": [{"ligand": "Me", "count": 2, "distances_Å": {"As–C": 1.963}, "bond_order": 1.01, "relaxed_force_constant_N_per_m": 243, "ligand's_intrinsic_charge_e": -0.17}], "angles_degrees": {"C–As–C": [96]}, "centre's_charge_e": {"intrinsic": 0.34, "Bader": 0.58}, "centre's_intrinsic_spin_population": 0.99, "dipole_moment_D": 1.13, "highest_filled_level_eV": -5.79, "orbital_gap_eV": 3.56, "zero_point_energy_kJ_per_mol": 190.6, "entropy_at_298_K_J_per_mol_K": 309, "strongest_harmonic_infrared_bands_[cm⁻¹,km/mol]": [[589, 31], [912, 22], [1459, 19], [3046, 22], [3156, 14]], "atoms_Å": "As 0.000 0.000 0.000; C 1.621 -0.310 -1.063; H 2.457 0.257 -0.650; H 1.878 -1.371 -1.050; H 1.450 0.003 -2.092; C 0.733 -0.680 1.690; H -0.020 -0.608 2.472; H 1.035 -1.723 1.577; H 1.607 -0.094 1.979"}}, {"species": "SMe", "name": "methanethiyl radical", "formula": "CH3S", "smiles": "C[S]", "spin": "doublet", "⟨S²⟩_in_ωB97M-V": 0.753}], "run_times": ["search over shapes, conformers and spins, with the learned potential OrbMol-v2, 3 runs (5 to 14 atoms): 11 to 67 s each on 4 vCPUs (AMD EPYC, Intel Xeon).", "PBE0-D3(BJ) relaxations and vibrations, in the DFT code, 3 runs (5 to 14 atoms): 32 to 206 s each on 4 vCPUs (AMD EPYC).", "single points in four functionals, with PBE0's charges and bond orders, in the DFT code, 3 runs (5 to 14 atoms): 24 to 100 s each on 4 vCPUs (AMD EPYC).", "CCSD(T) in a triple-zeta basis, and MP2 in a quadruple-zeta one, in the DFT code (14 atoms): 81 s on 16 vCPUs (AMD EPYC).", "CCSD(T) in a triple-zeta basis, and MP2 in a quadruple-zeta one, in the DFT code (9 atoms): 69 s on 8 vCPUs (AMD EPYC).", "CCSD(T) in a triple-zeta basis, and MP2 in a quadruple-zeta one, in the DFT code (5 atoms): 15 s on 4 vCPUs (AMD EPYC).", "PBE0-D3(BJ) single points of the two unrelaxed fragments, in the DFT code (9 atoms): 4 s on 4 vCPUs (AMD EPYC)."]}